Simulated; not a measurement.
{"formula": "CdZnTe2", "space_group": "Cm", "property": "point defect", "of": {"defect": "Cd on Zn's site", "site": ["Zn", "2a", 0.4938, 0, 0.4858]}, "method": {"name": "HSE06 supercell at one k-point, with the atoms held where r²SCAN+rVV10 left them after a search in PBEsol, and corrected for its size", "program": "VASP 6.6.1, with our DFT code for the band gap and the permittivities, and pydefect 0.10.1 for the correction", "known_error": "This sort of defect wasn't checked systematically, but donors' levels deeper than 0.1 eV were 0.3 eV from measured ones on average, and anion vacancies' 0.5 eV."}, "notes": ["Charges from +2 to −2 were calculated, in a supercell of 48 atoms whose images lie 11.8 Å apart. There, at one mean-value k-point, away from Γ, VASP relaxed 14 defect structures with PBEsol, and then, with r²SCAN+rVV10, the best at each charge that the defect held. A relaxation stops, often at its first step in the second functional, once it is predicted to gain under 4 meV more in the first or 8 meV in the second, and that gain is counted. One that runs out of steps may have up to 50 meV left. The size correction (after Kumagai and Oba) uses a static permittivity of 10.5 to 10.6 by axis. Of two sites it is on the one that is lowest at a charge of 0, by 0.00 eV in PBEsol. Its other charges were started only there, and on another site its levels may differ.", "An electron that might trap itself beside it wasn't sought. Only the nearest neighbours are listed, so longer bonds may be left out.", "The remaining notes are on the crystal's structure and ground state.", "The gap in r²SCAN+rVV10 is typically 20 to 30% too narrow, by our tests.", "With spin–orbit coupling a gap in r²SCAN+rVV10 is usually too narrow, so it needn't be nearer the real one than the gap without."], "caution": "Some of these results are doubtful; see the notes after them.", "structure": {"cell": {"a": 14.74, "b": 4.433, "c": 7.747, "beta": 99.74}, "sites": [["Cd", "2a", 0, 0, 0], ["Cd", "2a", 0.2449, 0, 0.7371], ["Zn", "2a", 0.4938, 0, 0.4858], ["Zn", "2a", 0.7488, 0, 0.2468], ["Te", "2a", 0.1938, 0, 0.0712], ["Te", "2a", 0.4383, 0, 0.7911], ["Te", "2a", 0.6753, 0, 0.5347], ["Te", "2a", 0.9306, 0, 0.3174]], "relaxed_in": "r²SCAN+rVV10", "starting_structure": "a calculated one from the Alexandria database"}, "values": {"host_band_gap_eV": 1.83, "stable_charges": [0], "transition_levels": []}, "ground_state": {"method": "r²SCAN+rVV10", "program": "our DFT code", "energy_above_hull_meV_per_atom": 8, "magnetic_order": "none"}, "notes_on_the_results": {"notes": ["VASP then ran HSE06 on one of the defect's structures and on the perfect cell, with the atoms held. Those are the states that were stable in r²SCAN or might become so, and the hybrid hasn't tested any other charge. The valence-band top is the perfect cell's highest level, moved by r²SCAN's step from its k-point to the true top, and the gap of 1.8 eV is HSE06's by our DFT code. These values leave out spin–orbit coupling, which narrows the ground state's gap by 0.25 eV.", "The defect is neutral at every Fermi level, with no level found in the gap. No positive state was found to be stable in the gap. No negative state was found to be stable in the gap.", "Counting from the valence-band top, the study from r²SCAN+rVV10's energies, in the same gap, has no level in the gap.", "At a charge of 0, it has 4 Te at 2.78 to 2.80 Å, where Zn had 4 Te at 2.63 to 2.66 Å.", "Another form of this crystal is 4 meV per atom lower, so this one may be unstable to a distortion that this supercell can't hold."]}, "run_times": {"this_property": ["Our DFT code, r²SCAN single point, 2 runs (8 atoms): 8 s (36 k-points) and 20 s (160 k-points) on 4 vCPUs (AMD EPYC).", "Our DFT code, r²SCAN single point with band energies, 3 runs (8 atoms): from 9 s (36 k-points, bands at 11 k-points) to 29 s (36 k-points, bands at 100 k-points) on 4 vCPUs (AMD EPYC), summing to 56 s.", "Our DFT code, HSE06 single point (8 atoms, 72 k-points): 2.2 min on 16 vCPUs (AMD EPYC).", "Our DFT code, r²SCAN DFPT Γ-point phonons, permittivity and Born charges with their ground state (8 atoms, 96 k-points, 432-point k-mesh for the density and further k-points of its own for the field's response): 3.7 min on 16 vCPUs (AMD EPYC).", "pydefect, finite-size charge corrections, 12 runs: 2 to 3 s each on 4 vCPUs, summing to 29 s.", "Its runs, timed or not, include those on the perfect crystal, and the semilocal search for the defect's structures."]}}